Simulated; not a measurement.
{"formula": "AgCuCdGeSe4", "space_group": "I-4", "property": "Seebeck coefficient against doping and temperature", "of": {"carriers": "electrons"}, "method": {"name": "Boltzmann equation at a constant relaxation time, on HSE06's bands with spin–orbit coupling, as our own script fitted them to its levels and r²SCAN's", "program": "The DFT code and BoltzTraP2 26.3.1", "known_error": "In our tests on five undoped semimetals at 300 K, it had the wrong sign in two, and missed the measured coefficients by 8 to 79 μV/K, while it gave another, Fe₂VAl, a false gap of about 1 eV. In later tests with the DFT code on ScAs and WSi₂, whose bands overlap by over 1 eV, it had the right signs, and missed their small coefficients by up to 7 μV/K. In our tests on 16 doped crystals with gaps under 1 eV in r²SCAN, it missed 66 measured coefficients by 20 μV/K in the median, and nine in ten by under 70."}, "notes": ["BoltzTraP2 interpolated the bands from 175 k-points that symmetry leaves distinct, and misses further points near the edges by about 3 meV.", "Each mass is that of one parabolic band with as many electrons and the same conductivity or Seebeck coefficient. Those are of the electrons alone, and count the undoped crystal's own among them.", "The values without an axis are for grains of all orientations side by side.", "While one sign of carrier conducts, the coefficient depends on how the relaxation time changes with energy, and not on its length. The second set of values has scattering in proportion to the density of states, which in doped crystals missed measurements by more, nearly always falling short, and sometimes had the wrong sign.", "Doping only moves the Fermi level in the static crystal's bands, which is crude at 10²¹ per cm³. Phonon drag and polarons are left out, and whether the crystal can be so doped or so heated isn't calculated.", "The remaining notes are on the crystal's structure and ground state.", "r²SCAN+rVV10 puts Cu's and Ag's filled d levels too high, so such a compound's gap is typically 0.6 to 1.1 eV too narrow, and can close."], "caution": "Some of these results are doubtful; see the notes after them.", "values": {"net_doping_per_cm3": [1e+18, 1e+19, 1e+20, 1e+21], "seebeck_coefficient_microvolt_per_K": {"300 K": [-201, -67, null, null], "600 K": [-292, -126, -50, null], "900 K": [-343, -176, -82, null]}, "seebeck_coefficient_with_scattering_by_density_of_states_microvolt_per_K": {"300 K": [-149, -29, null, null], "600 K": [-229, -68, 10, null], "900 K": [-279, -105, 7, null]}, "seebeck_coefficient_by_axis_microvolt_per_K": {"a": {"300 K": [-202, -67, null, null], "600 K": [-293, -126, -51, null], "900 K": [-344, -176, -85, null]}, "c": {"300 K": [-200, -66, null, null], "600 K": [-291, -125, -48, null], "900 K": [-342, -174, -75, null]}}, "conductivity_over_relaxation_time_1e18_per_ohm_m_s": {"300 K": [0.26, 2.2, null, null], "600 K": [0.23, 2.0, 12, null], "900 K": [0.21, 1.8, 11, null]}, "conductivity_over_relaxation_time_by_axis_1e18_per_ohm_m_s": {"a": {"300 K": [0.26, 2.1, null, null], "600 K": [0.23, 2.0, 12, null], "900 K": [0.21, 1.8, 11, null]}, "c": {"300 K": [0.27, 2.2, null, null], "600 K": [0.24, 2.1, 12, null], "900 K": [0.22, 1.9, 11, null]}}, "undoped_seebeck_coefficient_microvolt_per_K": {"600 K": -472, "900 K": -303}, "undoped_seebeck_coefficient_with_scattering_by_density_of_states_microvolt_per_K": {"600 K": -635, "900 K": -413}, "undoped_seebeck_coefficient_by_axis_microvolt_per_K": {"a": {"600 K": -466, "900 K": -298}, "c": {"600 K": -484, "900 K": -314}}, "undoped_conductivity_over_relaxation_time_1e18_per_ohm_m_s": {"600 K": 0.0021, "900 K": 0.048}, "undoped_conductivity_over_relaxation_time_by_axis_1e18_per_ohm_m_s": {"a": {"600 K": 0.0021, "900 K": 0.047}, "c": {"600 K": 0.0022, "900 K": 0.049}}, "undoped_carriers_of_each_sign_per_cm3": {"600 K": 7700000000000000.0, "900 K": 2e+17}, "fermi_level_above_the_conduction_band_bottom_eV": {"300 K": [0.02, 0.15, null, null], "600 K": [-0.04, 0.13, 0.49, null], "900 K": [-0.12, 0.09, 0.46, null]}, "conductivity_mass_in_electron_masses": {"300 K": [0.11, 0.13, null, null], "600 K": [0.12, 0.14, 0.23, null], "900 K": [0.14, 0.15, 0.25, null]}, "seebeck_mass_in_electron_masses": {"300 K": [0.097, 0.11, null, null], "600 K": [0.1, 0.11, 0.18, null], "900 K": [0.11, 0.12, 0.2, null]}, "highest_power_factor_over_relaxation_time_1e10_W_per_m_K2_s": {"300 K": 1.2, "600 K": 3.2, "900 K": 8.4}, "doping_at_that_power_factor_per_cm3": {"300 K": 2e+18, "600 K": 9e+18, "900 K": 1e+20}, "seebeck_coefficient_at_that_power_factor_microvolt_per_K": {"300 K": -139, "600 K": -134, "900 K": -81}, "with_a_coefficient_of_at_least_100_microvolt_per_K": {"highest_power_factor_over_relaxation_time_1e10_W_per_m_K2_s": {"900 K": 6.2}, "doping_at_that_power_factor_per_cm3": {"900 K": 4e+19}, "seebeck_coefficient_at_that_power_factor_microvolt_per_K": {"900 K": -100}}, "gap_of_these_bands_eV": 0.76}, "structure": {"cell": {"a": 5.863, "c": 11.303}, "sites": [["Ag", "2a", 0, 0, 0], ["Cu", "2b", 0, 0, 0.5], ["Cd", "2c", 0, 0.5, 0.25], ["Ge", "2d", 0, 0.5, 0.75], ["Se", "8g", 0.2134, 0.2544, 0.6222]], "relaxed_in": "r²SCAN+rVV10", "starting_structure": "a calculated one from the Open Quantum Materials Database"}, "ground_state": {"method": "r²SCAN+rVV10", "program": "dft", "energy_above_hull_meV_per_atom": 13, "magnetic_order": "none"}, "notes_on_the_results": {"notes": ["The bands are r²SCAN's, corrected by a fit to HSE06's own levels at 35 k-points. Near the edges the fit misses a point that is left out of it by about 8 meV, on average.", "The bands have a gap of 0.76 eV, against a gap of 0.11 eV in r²SCAN with spin–orbit coupling. HSE06 was made self-consistent on a thin k-mesh, which can widen a narrow gap by about 0.05 eV.", "Within 0.3 eV of their bottom, the conduction bands have minima at Γ (one valley).", "The undoped crystal's own electrons and holes change the coefficient by 10 μV/K or more up to 10¹⁸ per cm³ at 900 K, and the second set's often at heavier doping and lower temperature too. Those values hang on the gap, and on giving electrons and holes the same relaxation time.", "The undoped values hang on the gap, and the coefficient above all on the assumption that electrons and holes have the same relaxation time. At 600 K they hold only for a perfect crystal, since a real one's defects can outnumber so few carriers. At 300 K the gap is too wide for the sums to give them.", "A null Seebeck coefficient at one doping is where the Fermi level would lie over 0.5 eV beyond the gap, which wasn't calculated.", "The highest power factor is sought among the dopings of 10¹⁷ to 10²¹ per cm³ that give the coefficient the carriers' own sign, and leave the Fermi level within 0.5 eV of the gap. At 900 K it is still rising at one of those limits. At 900 K its coefficient is under 100 μV/K in size, so the carriers' own conduction of heat would leave a poor thermoelectric."]}, "run_times": {"this_property": ["r²SCAN single point, 2 runs (8 atoms): 11 s (4×4×4 k-mesh) and 22 s (200 k-points) on 4 vCPUs (AMD EPYC).", "r²SCAN single point with band energies, 2 runs (8 atoms, 128 k-points): 16 s (bands at 3 k-points) and 35 s (bands at 97 k-points) on 4 vCPUs (AMD EPYC).", "r²SCAN+SOC single point with band energies, 7 runs (8 atoms, 5×5×5 k-mesh): from 19 s (bands at 5 k-points) to 43 s (bands at 92 k-points) on 16 vCPUs (AMD EPYC), summing to 3.1 min.", "Gaussian-process model of a hybrid's correction to the bands, 3 runs: 1 to 2 s each on 4 vCPUs (AMD EPYC), summing to 4 s.", "HSE06+SOC single point with band energies, 2 runs (8 atoms, 16 k-points, light settings): 2.6 min (bands at 12 k-points) and 3.8 min (bands at 18 k-points) on 16 vCPUs (AMD EPYC).", "BoltzTraP2, band interpolation and Boltzmann transport (8 atoms, 8 bands, 175 irreducible k-points): 10 s on 4 vCPUs (AMD EPYC).", "BoltzTraP2, band interpolation and search for valleys (8 atoms, 8 bands, 175 irreducible k-points): 11 s on 4 vCPUs (AMD EPYC).", "Together these used 2.7 vCPU-hours."]}}